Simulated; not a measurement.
{"material": "amorphous Y₀.₆Hf₀.₄O₁.₇ on GaN", "family": "amorphous insulators on GaN and silicon carbide", "design": {"channel": "GaN", "host": "Y", "guest": "Hf", "share": 0.4, "nitrogen": 0}, "what": "band alignment of amorphous Y₀.₆Hf₀.₄O₁.₇ on GaN(0001)", "method": "The line-up is the mean of 10 stacks in r²SCAN, and the insulator's edges are the median of 6 vibrating cells in dielectric-dependent PBE0. All were quenched with the learned potential PET-MAD. The channel's edges are HSE06's, with spin–orbit coupling. The code is our DFT code, but for the channel's lattice and spin–orbit shift and the permittivity, which are VASP's. The interfaces are abrupt, with no interlayer. A stack has a gap if r²SCAN gives it over 0.3 eV at its one k-point. The others are averaged in, and the barriers are unsound if they are the majority. The optical permittivity is from r²SCAN in VASP.", "check_against_measurements": {"summary": "Barriers for holes were compared with 18 photoemission values from three groups, mostly of simple oxides on GaN. A change of insulator within one group's values was 0.63 eV off, against 1.03 eV for predicting no change, but among the metal oxides alone it was hardly better than predicting no change. Barriers for electrons failed the same check (1.6 eV off, no better than no change), and oxynitrides, the interface's own dipole and the other properties are unchecked.", "properties": {"barrier for holes": {"bar": "missed, with an error in a change of 0.63 eV, where 0.5 was allowed and predicting no change gives 1.03", "least_change_taken_as_resolved": "0.65 eV"}}, "failed": {"barrier for electrons": "an error in a change of 1.63 eV, against a bar of 0.50 and 1.60 for predicting no change"}}, "known_limit": "Against 12 measured cases on GaN and SiC, ten of this method's conduction edges were within about 0.8 eV, as often high as low. MgO's was about 3 eV too low, and that of an oxide of Al and Ti 1.5 eV too high. So a change in the barrier for electrons between insulators was no better than predicting none.", "caveats": ["By our own rule, a cell is partly crystallised if its cations' strongest Bragg peak is over half a perfect crystal's. Glassy ones have 0.15 to 0.4 of it, and some lie between.", "The hybrid's gaps of these glasses can miss those of real films by about 2 eV either way. Silica's is 9.9 eV against a measured 8.9 (Afanas'ev and Stesmans, 2000), and MgO's barriers on GaN are 2.3 eV for holes and 0.1 for electrons, against a measured 1.2 and 2.8 (Supardan and colleagues, 2019)."], "percent_of_stacks_with_a_gap": 100.0, "channel_gap_ev": 3.154, "values": {"electron_barrier_ev": 1.695, "hole_barrier_ev": 1.146, "insulator_gap_ev": 5.995, "density_g_cm3": 6.639, "optical_permittivity": 3.904}, "standard_errors_of_sampling": {"electron_barrier_ev": 0.119, "hole_barrier_ev": 0.101, "insulator_gap_ev": 0.098, "density_g_cm3": 0.057, "optical_permittivity": 0.037}, "partly_crystallised_but_counted_with_the_rest": {"stacks": "0 of 10", "cells_of_the_glass": "0 of 6"}, "definitions": "The barrier for holes is the channel's valence edge less the insulator's, and that for electrons is the insulator's conduction edge less the channel's. By our own rule, the glass's valence edge passes over one filled level for every 20 anions, which in oxides usually puts it 0.2 to 0.7 eV under the highest, and with nitrogen can put it further. Its conduction edge passes over up to as many empty levels that are spread over fewer than ten atoms.", "run_times": ["r²SCAN and HSE06 on the channel's crystal in our DFT code (4 atoms): 11 s on 16 vCPUs (Intel Xeon).", "melt, quench and vibrations of the glass with PET-MAD, 6 runs (100 atoms): 817 to 2,435 s each on 4 vCPUs (AMD EPYC, Intel Xeon).", "r²SCAN relaxation of the glass in our DFT code, 6 runs (100 atoms): 162 to 617 s each on 16 vCPUs (AMD EPYC, Intel Xeon).", "levels of the glass in our DFT code, once with HSE06 and twice with dielectric-dependent PBE0, 6 runs (100 atoms): 438 to 1,400 s each on 16 vCPUs (AMD EPYC, Intel Xeon).", "melt and quench of the insulator on the channel with PET-MAD, 10 runs (285 atoms): 632 to 1,278 s each on 16 vCPUs (AMD EPYC, Intel Xeon).", "r²SCAN relaxation of the stack in our DFT code, 10 runs (375 atoms): 491 to 1,582 s each on 16 vCPUs (AMD EPYC, Intel Xeon)."]}